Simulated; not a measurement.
{"material": "Tm on AlGaN₂(10-10)", "family": "contacts to nitride semiconductors", "design": {"semiconductor": "AlGaN2", "face": "(10-10)", "contact": "Tm"}, "name": "Tm on AlGaN₂(10-10)", "semiconductor": "AlGaN2", "semiconductor_face": "(10-10)", "contact": "Tm", "contact_structure": "hcp", "contact_space_group": "P6_3/mmc", "spin": "none, so any magnetic order is left out", "terminating_element": null, "segregated_element": null, "method": "Periodic cells of alternating semiconductor and contact, each with two interfaces and its own orientation of the contact, which takes the strain. The learned potential PET-MAD chose each cell's endings and arrangement. Our DFT code then relaxed all but the semiconductor's middle in r²SCAN (PAW, 480 eV). That build's own runs of the bulk crystals set its energies and levels against tables of the crystals' lattices, energies of formation and HSE06 band edges. Those tables and the comparison with measurements were made beforehand, with older builds of our DFT code. A barrier joins r²SCAN's Fermi level to the bulk's HSE06 band edges through the electrostatic potential in that middle, with spin–orbit coupling in the valence edge. It is the named face's, and the interface energy is the mean of that face's and the opposite one's. The interface energy is against the bulk semiconductor and the strained contact, whose strain energy is r²SCAN's, at the chemical potentials given, which are in the middle of any range that is left free, and against the pure element for any added atoms. What any stress in that crystal adds to their difference is taken out. The comparison with measurements doesn't test that strain energy. The interface energy with no reservoir has each cell at the potentials that favour it least, of those that the two crystals allow with the difference between the two mixed elements held as given. A relaxation has settled once its forces are under 0.12 eV/Å and the next step promises under 0.03 eV, or once they are under 0.35 eV/Å and two steps have gained under 0.03 eV.", "check_against_measurements": {"summary": "This method failed its comparison with measurements on such contacts. Against published electron barriers of 13 contacts on GaN and AlN, it was 1.16 eV off (root mean square), though studies of n-type and p-type layers differ by more than that among themselves. Within one study, the difference between two contacts was 1.00 eV off, which is worse than the 0.42 eV of predicting none. AlGaN₂, BN, most compounds and interface energies are unchecked. That comparison came before the search was made to favour stoichiometric faces, and a rerun of most of its cases was still worse than predicting none. The calculated gaps of GaN and AlN are 3.15 and 5.61 eV, against a measured 3.43 (Liu et al., MRS Proceedings) and 6.02 (Physical Review B 82, 075208, 2010). So these values are this method's, and aren't known to be a real contact's.", "properties": {}}, "notes": ["this face is nonpolar, but the ordered crystal's two sides differ, so the barrier is one side's, and is rough, as the potential's slope in the semiconductor's middle is followed in a straight line to the face", "the 4f electrons of Tm are held in the core, as for a trivalent atom", "every interface is clean and at 0 K; the search lets the outer 3 to 4 Å of each crystal mix, which for a reactive metal can take up most or all of the contact, as that may be only 11 Å thick", "the search is short and can miss the lowest arrangement, and the barriers have no image lowering or band bending", "the k-mesh is shifted to leave out the zone's centre, so states at a band's very edge aren't sampled; a negative barrier means that the Fermi level lies in the band, and its size is rough", "VASP supplied the band edges' small steps from the k-mesh to the true extrema, and the spin–orbit shift", "the learned potential was given Y in place of Tm", "the two mixed elements' chemical potentials differ as the energies of formation of AlN and GaN do, or as nearly as the contact allows", "in choosing the cells, any more or less N than a stoichiometric face has was priced at whichever end of the semiconductor's range of chemical potentials favours it least", "AlGaN₂ is an ordered crystal, which stands for the alloy with equal parts"], "caution": "Some of these results are doubtful; see the notes after them.", "electron_barrier_eV": 1.12, "hole_barrier_eV": 3.06, "hse06_band_gap_eV": 4.18, "interface_energy_J_per_m2": -3.56, "interface_energy_with_no_reservoir_J_per_m2": -2.92, "values_are": "means over the cells", "cells_without_a_result": 0, "barrier_standard_error_eV": 0.27, "barrier_standard_error_is": "from the 0.27 eV by which such a contact's cells usually scatter", "chemical_potentials_against_the_elements_eV": {"Al": -2.6, "Ga": -0.65, "N": -0.65, "Tm": 0.0}, "cells": [{"contact_face": "(0001)", "contact_strains_percent": [2.0, -4.5], "area_angstrom2": 32.1, "formula": "Al14Ga16N34Tm17", "electron_barrier_eV": 1.12, "hole_barrier_eV": 3.06, "interface_energy_J_per_m2": -3.56, "rough_electron_barrier_at_the_opposite_face_eV": 1.51, "k_mesh": [6, 6, 1], "largest_force_eV_per_angstrom": 0.072, "relaxation_settled": true, "thickest_mixed_layer_angstrom": 4.6, "contact_atoms": 17, "contact_atoms_over_3.6_angstrom_from_the_semiconductors": 3, "structure_from_the_learned_potential": {"lattice_angstrom": [[3.145, 5.098, 0.0], [-3.145, 5.098, 0.0], [0.477, -4.187, 37.804]], "species": ["Tm", "Tm", "Tm", "Ga", "Ga", "Tm", "Tm", "N", "N", "Tm", "N", "N", "Al", "Al", "N", "Ga", "N", "Ga", "Al", "N", "Al", "N", "Ga", "N", "Ga", "N", "Al", "N", "Al", "N", "Ga", "N", "Ga", "N", "Al", "N", "Al", "N", "Ga", "N", "Ga", "N", "Al", "N", "Al", "N", "Ga", "N", "Ga", "N", "Al", "N", "Al", "N", "Ga", "N", "Ga", "N", "Al", "Al", "N", "N", "N", "Ga", "N", "Ga", "Tm", "Tm", "N", "Tm", "N", "N", "Tm", "Tm", "N", "Tm", "Tm", "Tm", "Tm", "Tm", "Tm"], "cartesian_positions_angstrom": [[-0.041, 3.666, -15.639], [0.015, 7.177, -15.343], [0.004, 0.335, -14.53], [-1.37, 2.933, -13.172], [1.344, 2.911, -13.199], [-0.001, 5.495, -11.889], [0.006, 8.856, -10.648], [1.666, 5.464, -10.455], [-1.663, 5.47, -10.452], [-0.001, 2.043, -10.461], [1.566, 3.166, -8.74], [-1.57, 3.167, -8.741], [1.515, 5.075, -8.614], [-1.514, 5.079, -8.612], [-0.001, 0.583, -7.745], [-0.001, 7.626, -7.76], [0.001, 5.664, -7.691], [-0.002, 2.57, -7.67], [0.001, 5.117, -5.875], [-0.0, 3.224, -5.891], [0.0, 0.002, -5.907], [-0.0, 8.3, -5.936], [-1.573, 2.55, -4.994], [1.573, 5.681, -4.994], [1.573, 2.55, -4.994], [-1.573, 5.681, -4.994], [1.573, 5.109, -3.178], [1.573, 3.217, -3.178], [-1.573, 5.109, -3.178], [-1.573, 3.217, -3.178], [0.0, 2.55, -2.27], [0.0, 0.584, -2.27], [0.0, 7.647, -2.27], [0.0, 5.681, -2.27], [0.0, 0.012, -0.454], [0.0, 8.314, -0.454], [0.0, 5.109, -0.454], [0.0, 3.217, -0.454], [1.573, 2.55, 0.454], [-1.573, 5.681, 0.454], [-1.573, 2.55, 0.454], [1.573, 5.681, 0.454], [-1.573, 5.109, 2.27], [-1.573, 3.217, 2.27], [1.573, 5.109, 2.27], [1.573, 3.217, 2.27], [0.0, 7.647, 3.178], [0.0, 5.681, 3.178], [0.0, 2.55, 3.178], [0.0, 0.584, 3.178], [0.0, 5.109, 4.994], [0.0, 3.217, 4.994], [0.0, 0.012, 4.994], [0.0, 8.314, 4.994], [-1.568, 2.561, 5.934], [1.574, 5.687, 5.912], [1.568, 2.557, 5.886], [-1.575, 5.693, 5.877], [-1.577, 5.136, 7.641], [1.583, 5.079, 7.685], [1.558, 3.19, 7.726], [-1.571, 3.234, 7.806], [-0.003, 5.646, 8.646], [-0.057, 7.643, 8.644], [-0.002, 0.527, 8.688], [0.066, 2.609, 8.833], [-1.69, 4.627, 10.436], [1.469, 6.051, 10.518], [0.135, 7.917, 10.635], [1.357, 2.798, 11.836], [0.274, 4.837, 12.184], [0.273, 0.744, 12.173], [-1.414, 4.639, 13.668], [1.751, 6.028, 13.698], [1.626, 7.885, 15.123], [0.486, 2.779, 16.198], [0.578, 6.298, 16.648], [0.631, 9.489, 16.687], [1.702, 7.762, 19.588], [-1.4, 6.232, 19.533], [1.573, 4.441, 19.355]]}, "structure_relaxed_in_r2scan": {"lattice_angstrom": [[3.145, 5.098, 0.0], [-3.145, 5.098, 0.0], [0.513, -4.201, 37.069]], "species": ["Tm", "Tm", "Tm", "Ga", "Ga", "Tm", "Tm", "N", "N", "Tm", "N", "N", "Al", "Al", "N", "Ga", "N", "Ga", "Al", "N", "Al", "N", "Ga", "N", "Ga", "N", "Al", "N", "Al", "N", "Ga", "N", "Ga", "N", "Al", "N", "Al", "N", "Ga", "N", "Ga", "N", "Al", "N", "Al", "N", "Ga", "N", "Ga", "N", "Al", "N", "Al", "N", "Ga", "N", "Ga", "N", "Al", "Al", "N", "N", "N", "Ga", "N", "Ga", "Tm", "Tm", "N", "Tm", "N", "N", "Tm", "Tm", "N", "Tm", "Tm", "Tm", "Tm", "Tm", "Tm"], "cartesian_positions_angstrom": [[-0.004, 3.691, -15.406], [0.038, 7.207, -15.245], [-0.016, 0.368, -14.637], [-1.472, 2.945, -13.036], [1.499, 2.914, -13.048], [-0.003, 5.492, -11.8], [0.008, 8.899, -10.615], [1.679, 5.483, -10.432], [-1.672, 5.487, -10.424], [0.004, 2.023, -10.472], [1.57, 3.174, -8.725], [-1.571, 3.174, -8.726], [1.517, 5.087, -8.614], [-1.516, 5.088, -8.61], [-0.0, 0.591, -7.73], [-0.0, 7.625, -7.762], [0.002, 5.669, -7.68], [0.0, 2.576, -7.68], [0.0, 5.115, -5.881], [-0.0, 3.222, -5.883], [-0.0, 0.004, -5.915], [0.0, 8.302, -5.922], [-1.573, 2.55, -4.994], [1.573, 5.681, -4.994], [1.573, 2.55, -4.994], [-1.573, 5.681, -4.994], [1.573, 5.109, -3.178], [1.573, 3.217, -3.178], [-1.573, 5.109, -3.178], [-1.573, 3.217, -3.178], [0.0, 2.55, -2.27], [0.0, 0.584, -2.27], [0.0, 7.647, -2.27], [0.0, 5.681, -2.27], [0.0, 0.012, -0.454], [0.0, 8.314, -0.454], [0.0, 5.109, -0.454], [0.0, 3.217, -0.454], [1.573, 2.55, 0.454], [-1.573, 5.681, 0.454], [-1.573, 2.55, 0.454], [1.573, 5.681, 0.454], [-1.573, 5.109, 2.27], [-1.573, 3.217, 2.27], [1.573, 5.109, 2.27], [1.573, 3.217, 2.27], [0.0, 7.647, 3.178], [0.0, 5.681, 3.178], [0.0, 2.55, 3.178], [0.0, 0.584, 3.178], [0.0, 5.109, 4.994], [0.0, 3.217, 4.994], [0.0, 0.012, 4.994], [0.0, 8.314, 4.994], [-1.566, 2.56, 5.943], [1.575, 5.691, 5.901], [1.566, 2.556, 5.893], [-1.574, 5.697, 5.866], [-1.577, 5.143, 7.644], [1.585, 5.074, 7.691], [1.547, 3.19, 7.71], [-1.572, 3.241, 7.78], [0.005, 5.659, 8.627], [-0.059, 7.648, 8.623], [-0.001, 0.527, 8.681], [0.056, 2.617, 8.852], [-1.746, 4.63, 10.421], [1.427, 6.08, 10.495], [0.113, 7.934, 10.574], [1.368, 2.813, 11.76], [0.33, 4.842, 12.048], [0.324, 0.765, 12.03], [-1.276, 4.653, 13.563], [1.897, 6.034, 13.577], [1.766, 7.904, 14.987], [0.62, 2.848, 15.914], [0.69, 6.346, 16.37], [0.739, 9.541, 16.486], [1.781, 7.803, 19.216], [-1.305, 6.313, 19.13], [1.628, 4.506, 18.994]]}}], "notes_on_the_results": {"notes": ["in cell 1 one or more of the contact's atoms have at least four N neighbours, as in their nitride, which the mixed layer's thickness can miss; the barrier is that of this reacted interface", "in cell 1 the two interfaces together hold much more N than the semiconductor's formula gives, as the search could add and remove atoms; a real contact with less N to draw on could have another barrier", "a thin film of so reactive a metal may not keep the strain whose energy is taken out of the interface energy, and that strain energy is worth about 0.07 J/m², or 2% of the interface energy", "in its cell the two crystals have mixed, so the interface isn't abrupt: the barrier there is that of the mixed layer found, and not of the contact's own crystal and face, and the interface energy includes the heat of that reaction, as far as this thin cell and short search let it go", "the search could add or remove atoms at the chemical potentials given, as if from a reservoir, and the interface energy includes what that gained; had the two crystals been their only source, with pure elements left over or the alloy's proportions shifted, the same cells would give −2.92 J/m², or less if those elements reacted in turn", "the learned potential has this contact's own cell up to 4% from r²SCAN's, so its choice of cells is less sure", "the bulk lattices, and any relaxation that isn't's, with its printed forces, are from older builds, which hold a lanthanide's 4f shell in the core by other PAW files: pslibrary's, with an added f projector"]}, "run_times": ["structure search with the learned potential PET-MAD (81 atoms): 452 s on 16 vCPUs (AMD EPYC).", "r²SCAN relaxation in our DFT code (81 atoms): 264 s on 16 vCPUs (AMD EPYC).", "r²SCAN single point of a contact's cell in our DFT code (81 atoms): 107 s on 16 vCPUs (Intel Xeon).", "r²SCAN single point of the bulk semiconductor in our DFT code (4 atoms): 4 s on 16 vCPUs (AMD EPYC).", "r²SCAN single points of the bulk references in our DFT code (4 atoms): 5 s on 8 vCPUs (AMD EPYC).", "r²SCAN single points of the bulk references in our DFT code, 4 runs (1 to 4 atoms): 4 to 7 s each on 16 vCPUs (AMD EPYC).", "r²SCAN relaxation of the bulk contact, strained and unstrained, in our DFT code (2 atoms): 34 s on 4 vCPUs (AMD EPYC)."]}